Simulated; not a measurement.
{"fragment": "IrCl", "formula": "IrCl", "covered_by": "Cl*, 4 in the cell, or 2.5 a nm²", "face": "IrSi(011)", "about": "Part of a network of reactions for the thermal atomic layer deposition of IrSi on itself. The slab was cut from the crystal at rev-vdW-DF2's lattice (a = 5.556, b = 3.295, c = 6.265 Å), and is 7.4 Å thick, with its lowest 50% of atoms held and Si outermost. In rev-vdW-DF2 it had the lowest surface energy, by only 1 to 3%, of 38 endings of 9 low-index faces that aren't polar, each in its smallest cell, at chemical potentials midway between those of the film's equilibria with its two neighbouring solids. In rev-vdW-DF2's tests of this slab with Cl, CO and an adatom, a finer k-mesh than the energies' moved an energy of adsorption by up to 0.03 eV (1.6%), and more held layers by 0.07 eV (4.1%), where the percentages are of those energies' mean size.", "method": "Plane-wave PAW DFT in our DFT code. rev-vdW-DF2 made the structures and vibrations, from starts that learned potentials proposed, and r²SCAN+rVV10, optB88-vdW and RPBE are single points on those structures. optB88-vdW is close kin to rev-vdW-DF2, so their agreement shows little. RPBE has no dispersion, so it binds large fragments too weakly, to the slab and to each other. A star marks what is adsorbed. Energies are electronic, with no zero-point energy unless they say so. PET-MAD ran with D3 dispersion. The slab is Ir48Si48, with its lowest 48 atoms held, in a cell of 1.57 nm² by 25 Å, with a dipole correction. Its k-mesh is 2×2 shifted for structures and 2×2 shifted for energies, which are extrapolated from a Gaussian smearing of 0.2 eV. Each energy had a search for lower electronic states. rev-vdW-DF2's also tested for a magnet, and the other methods have spin only where it found one. In a bond or a structure the slab's atoms are marked (s) and the layer's (l), and z is from the slab's highest atom under the layer alone. Atoms count as bonded within 1.22 times the sum of their covalent radii plus 0.1 Å, and hollows of different stacking aren't told apart. Wavenumbers are with the slab held still, so by the reduced mass the stretch of a bond to one of its atoms is too low, by up to about half where that atom is much the lighter. The layer is held still too, so the stretch of a heavy atom's bond to one of its light atoms can be several times too low. The layer's copies are spectators, and whatever the equation names is added to them. Every structure has that same count, which stay whole on the slab but are arranged anew, and its energy is taken against the layer alone, as its own search arranged it, which needn't be the lowest way. What is added can squeeze the spectators into the rest of a small cell, which can cost more than on a wide face at this coverage. Only a metal atom that is added, bare or in a complex, may bond to spectators, and not if one of its ligands is their like. Any other bond to one counts as another species, and so as another step. Whether such a layer would form, or last at a process's temperature, isn't tested here.", "the_layer_alone_in_rev-vdW-DF2": {"copies_by_their_bonds": {"Cl to 1 Si": 4}}, "known_errors": ["Against 9 binding energies of H, O and small molecules on Ru, Rh and Ir, derived from measurements, the mean absolute error was 0.33 eV (29% of the mean size) in rev-vdW-DF2, 0.49 (43%) in r²SCAN+rVV10, 0.33 (29%) in optB88-vdW and 0.29 (25%) in RPBE. In rev-vdW-DF2, all of them were too strong. RPBE's error is mostly that of NH₃ and two alkanes, which it binds too weakly or not at all. In rev-vdW-DF2, 7 differences between them of over 0.2 eV (0.61 on average) were 25% off, and 100% had the right sign. So rev-vdW-DF2 missed our pass mark (0.2 eV and 25%, with differences under 50% off and 85% right in sign). Trends between faces are barely tested. No measured case had a halogen, a precursor or a large ligand, or was on Mo or a compound.", "In all 26 whole reactions that were checked against tabulated enthalpies (of metal halides, carbonyls and RuO₄), all four methods put the way from the gaseous precursor to the film too far uphill, by a mean 1.6 to 1.9 eV a molecule (47% to 57% of the mean size). Their spread doesn't show this error, and how it's shared among the steps is unknown.", "That check is of clean faces. Among spectators only two values were checked, water's binding among O on Ru and CO's barrier to burning among O on Rh (with 0.44 of a layer, against the measured 0.5), and the mean absolute error was 0.18 eV (20% of the mean size) in rev-vdW-DF2, 0.33 (37%) in r²SCAN+rVV10, 0.18 (21%) in optB88-vdW and 0.27 (30%) in RPBE. These are too few for a pass.", "A lower arrangement may exist. A fragment that is no step's reactant has seldom had such a start.", "Of 161 random states and tops on covered faces, a search twice as long from another seed found one lower by over 0.1 eV for 29 (18%), by 1.12 eV at most, and only a higher one for 25. It found one for 1 of the 2 that had none.", "In 14 random cases with no spin in the narrower cells, VASP's r²SCAN+rVV10 gave the saddles' heights over their two ends within 0.008 eV of this program's on average (1.0% of their mean size), and 0.04 eV at worst."], "search": "The learned potential PET-MAD relaxed 64 starts, and then 32 changes to the lowest. Some were set aside, as it bonded to a spectator (7 starts); a spectator rose out of contact with the slab (1 start). Another learned potential relaxed the lowest again. DFT relaxed 5 of the proposed structures.", "reaction": "Ir(solid) + HCl(g) → IrCl* + 0.5 H2(g)", "its_energy_eV": {"covered": {"rev-vdW-DF2": -0.2, "r²SCAN+rVV10": -0.17, "optB88-vdW": -0.39, "RPBE": 0.03, "range": "0.42 eV, 213% of their mean size (0.22 eV without RPBE)", "signs": "too near zero to tell"}, "clean": {"rev-vdW-DF2": -0.22, "r²SCAN+rVV10": -0.25, "optB88-vdW": -0.34, "RPBE": 0.0}}, "rise_from_the_clean_face_eV": {"rev-vdW-DF2": 0.01, "r²SCAN+rVV10": 0.08, "optB88-vdW": -0.05, "RPBE": 0.03, "range": "0.13 eV, of values near zero (0.13 eV without RPBE)", "signs": "differ"}, "in_rev-vdW-DF2": {"bonded": "Ir to 4 Ir and 2 Si", "bonded_on_the_clean_face": "Ir to 4 Ir and 2 Si", "bonds_to_the_slab_Å": {"Ir1–Si(s)": [2.26, 2.44], "Ir1–Ir(s)": [2.62, 2.73, 2.75, 2.9]}, "own_bonds_Å": {"Ir1–Cl2": 2.25}, "bader_charge_e": -0.86, "bader_charges_e": {"Ir1": -0.49, "Cl2": -0.37}, "work_function_eV": {"the_layer_alone": 5.69, "with_it": 5.8}, "wavenumbers_cm-1": "42 68 110 134 147 356", "to_the_nearest_spectators_Å": ["Cl2–Cl(l) 3.70", "Cl2–Cl(l) 4.25", "Ir1–Cl(l) 4.91"], "structure_Å": "Ir1 0.00 0.00 0.59; Cl2 -1.01 -0.40 2.56; Si(s) -0.15 0.17 -1.84; Ir(s) 1.88 1.31 -0.89; Ir(s) -2.44 -0.16 -0.96; Ir(s) -0.46 -2.14 -0.85; Ir(s) -0.74 2.33 -0.69; Si(s) 1.93 -1.10 0.19; Cl(l) -3.44 2.36 2.09; Cl(l) 0.43 -4.36 2.09; Cl(l) 4.39 1.62 2.08"}, "run_times": ["a search for a fragment's layers with the learned potential PET-MAD (120 atoms): 4,595 s on 16 vCPUs (AMD EPYC).", "anneals by molecular dynamics, and relaxations with a learned potential, and not DFT (100 atoms): 100 s on one shared H100.", "relaxations with a learned potential, and not DFT, 2 runs (100 to 102 atoms): 1 to 2 s each on one shared H100.", "rev-vdW-DF2 relaxation of a slab in our DFT code, 10 runs (100 to 102 atoms): 99 to 394 s each on 16 vCPUs (AMD EPYC, Intel Xeon).", "rev-vdW-DF2 single point on a slab in our DFT code, with a search for lower electronic states, 4 runs (100 to 102 atoms): 38 to 1,371 s each on 16 vCPUs (AMD EPYC, Intel Xeon).", "a search for a fragment's poses with the learned potential PET-MAD (98 atoms): 130 s on 16 vCPUs (AMD EPYC).", "a search for a fragment's poses among spectators with the learned potential PET-MAD (102 atoms): 215 s on 16 vCPUs (AMD EPYC).", "r²SCAN+rVV10 single point on a slab in our DFT code, with a search for lower electronic states, 2 runs (100 to 102 atoms): 235 to 258 s each on 16 vCPUs (Intel Xeon).", "optB88-vdW single point on a slab in our DFT code, with a search for lower electronic states, 2 runs (100 to 102 atoms): 33 to 58 s each on 16 vCPUs (AMD EPYC).", "RPBE single point on a slab in our DFT code, with a search for lower electronic states, 2 runs (100 to 102 atoms): 24 to 36 s each on 16 vCPUs (AMD EPYC, Intel Xeon).", "rev-vdW-DF2 force constants of an adsorbate by finite differences in our DFT code (102 atoms): 223 s on 16 vCPUs (AMD EPYC)."]}